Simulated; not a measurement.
{"formula": "Ru2RhAl3", "space_group": "Cmmm", "property": "electric field gradients and quadrupole couplings", "method": {"name": "r²SCAN", "program": "dft", "known_error": "In our tests on 74 crystals, 83 quadrupole couplings of various elements lay typically 10% from the measured ones, and within 25% four times in five, though small ones can be far off."}, "notes": ["The gradients are for atoms at rest. Vzz is the tensor's principal value of largest size. A coupling is the size of eQVzz/h, for the isotope's tabulated quadrupole moment Q (Stone, IAEA, INDC(NDS)-0833, 2021). A site's number counts its element's sites in the structure's order."], "caution": "Some of these results are doubtful; see the notes after them.", "structure": {"cell": {"a": 4.213, "b": 12.64, "c": 2.98}, "sites": [["Ru", "4i", 0, 0.335, 0], ["Rh", "2a", 0, 0, 0], ["Al", "2c", 0.5, 0, 0.5], ["Al", "4j", 0, 0.1689, 0.5]], "relaxed_in": "r²SCAN", "starting_structure": "a guess, made by putting other elements into another crystal's structure, and relaxing or resizing it with learned potentials"}, "values": {"sites": {"Ru": {"Vzz_1e21_V_per_m2": -2.28, "asymmetry": 0.12, "isotope": "101Ru", "quadrupole_coupling_size_MHz": 25.4, "highest_NQR_line_MHz": 7.59}, "Rh": {"Vzz_1e21_V_per_m2": 5.14, "asymmetry": 0.15}, "Al1": {"Vzz_1e21_V_per_m2": 0.89, "asymmetry": 0.75, "Vzz_axis": "along a", "isotope": "27Al", "quadrupole_coupling_size_MHz": 3.15, "highest_NQR_line_MHz": 0.867}, "Al2": {"Vzz_1e21_V_per_m2": -0.43, "asymmetry": 0.91, "Vzz_axis": "along a", "isotope": "27Al", "quadrupole_coupling_size_MHz": 1.51, "highest_NQR_line_MHz": 0.405}}}, "ground_state": {"method": "r²SCAN", "program": "dft", "energy_above_hull_meV_per_atom": 7, "magnetic_order": "none"}, "notes_on_the_results": {"notes": ["By Löwdin's projections, Al1's p orbital along the axis of Vzz holds 0.70 electrons, and the two across it 0.72 each on average; Al2's p orbital along the axis of Vzz holds 0.71 electrons, and the two across it 0.71 each on average. These counts move charge from anions to cations, so they compare only between sites with like neighbours, and to about 0.03 electron. In our tests an imbalance of under 0.2 electron followed the gradient poorly.", "At Ru and Rh, a coarser mesh of k-points may change the gradient by up to a quarter, or by 0.04 × 10²¹ V/m² where it is small.", "Where the asymmetry is near 1, Vzz's sign and axis say little."]}, "run_times": {"this_property": ["r²SCAN single point with electric field gradients (6 atoms, 5,100 k-points): 10 s on 16 vCPUs (AMD EPYC).", "r²SCAN single point with electric field gradients (6 atoms, 2,250 k-points): 24 s on 4 vCPUs (Intel Xeon).", "r²SCAN single point (6 atoms, 1,080 k-points): 13 s on 4 vCPUs (Intel Xeon).", "Together these used 5.1 vCPU-minutes."]}}